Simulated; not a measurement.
{"formula": "Sc4Ru3Ir", "space_group": "I4/mmm", "property": "Bader charges", "method": {"name": "r²SCAN, with Bader's analysis of the density", "program": "our DFT code", "known_error": "In our tests on over 100 crystals, our DFT code's and VASP's mean charges of an element differed by 0.01 e in the median, and by about 0.3 e at most, in perchlorates, where our DFT code's match a calculation with all the electrons."}, "notes": ["Sites are numbered by element in the order of the structure's list, and are given only where an element's atoms differ by 0.05 e or more.", "A Bader charge is not an oxidation state: in a salt it's usually smaller, and in an alloy it also counts how the atoms share the space.", "Our own script averages the atoms' charges, and gives any maximum of the density on a bond between two like atoms of a non-metal or metalloid to those atoms.", "Electrons between the atoms, as in an electride, count as an atom's unless the density has a maximum there.", "The values leave out spin–orbit coupling."], "values": {"mean_charges_e": {"Sc": 1.52, "Ru": -1.39, "Ir": -1.89}, "charges_of_unlike_sites_e": {"Ru1": -1.26, "Ru2": -1.46}, "mean_basin_volumes_Å3": {"Sc": 9.8, "Ru": 22.1, "Ir": 24.8}}, "structure": {"cell": {"a": 4.517, "c": 12.799}, "sites": [["Sc", "8g", 0, 0.5, 0.126], ["Ru", "2a", 0, 0, 0], ["Ru", "4e", 0, 0, 0.2497], ["Ir", "2b", 0, 0, 0.5]], "relaxed_in": "r²SCAN", "starting_structure": "a calculated one from the Alexandria database"}, "ground_state": {"method": "r²SCAN", "program": "our DFT code", "energy_above_hull_meV_per_atom": 0, "magnetic_order": "none"}, "run_times": {"this_property": ["Our DFT code, r²SCAN single point with Bader charges (8 atoms, 800 k-points): 20 s on 4 vCPUs (AMD EPYC)."]}}